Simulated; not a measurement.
{"formula": "HfO2", "space_group": "Pbcn", "property": "band gap", "method": {"name": "HSE06, without phonons or spin–orbit coupling, but for the values that name the coupling", "program": "dft"}, "notes": ["HSE06's band edges were sought on its k-mesh, at points where the ground state's bands lie at or near their edges, and where its own levels pointed to a narrower gap. So a place that symmetry doesn't fix is usually taken from those bands, and is only rough.", "The change that spin–orbit coupling makes to the gap is from HSE06 made self-consistent with it.", "Coordinates of k are in the reciprocal axes of the conventional cell."], "values": {"band_gap_eV": 6.42, "gap_type": "indirect", "valence_top_at": "Γ", "conduction_bottom_at": "near k = (0.01, 0.01, 0.4)", "least_direct_gap_eV": 6.47, "least_direct_gap_at": "near k = (0, 0, 0.39)", "band_gap_with_spin_orbit_eV": 6.41, "least_direct_gap_with_spin_orbit_eV": 6.45}, "measured": ["Measured on HfO2 (amorphous): band gap 5.7 eV (electron energy loss spectroscopy).", "Measured on HfO2 (phase not stated): band gap 5.68 eV (approximate value).", "Measured on HfO2 (phase not stated): band gap 6.0 eV.", "Measured on HfO2 (phase not stated): smallest direct gap 5.9 eV.", "Measured on HfO2 (monoclinic, P21/c): smallest direct gap 5.61 eV (powder, 300 K, diffuse reflectance)."], "structure": {"cell": {"a": 4.904, "b": 5.741, "c": 5.223}, "sites": [["Hf", "4c", 0, 0.1779, 0.25], ["O", "8d", 0.2253, 0.1072, 0.5778]], "relaxed_in": "r²SCAN", "starting_structure": "a calculated one from the Alexandria database"}, "ground_state": {"method": "r²SCAN", "program": "dft", "energy_above_hull_meV_per_atom": 27, "band_gap_eV": 5.29, "band_gap_with_spin_orbit_eV": 5.28, "magnetic_order": "none"}, "notes_on_the_results": {"notes": ["The remaining notes are on the crystal's structure and ground state.", "The crystal lies 27 meV per atom above another structure of this formula, a measured one (COD 1528988) in space group P2_1/c."], "on_the_method": {"known_error": "In our tests on 19 crystals other than halides to which it gave over 6 eV, HSE06 missed the measured gap, mostly an edge of absorption, by 0.65 eV on average, and was usually too narrow."}}, "run_times": {"this_property": ["HSE06 single point with band energies, 2 runs (12 atoms, 36 k-points): 14 s (bands at 8 k-points) and 16 s (bands at 2 k-points) on 16 vCPUs (AMD EPYC).", "HSE06+SOC single point with band energies (12 atoms, 36 k-points, bands at 2 k-points): 73 s on 16 vCPUs (AMD EPYC).", "Together these used 27 vCPU-minutes."]}}